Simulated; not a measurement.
{"series": "Responses to fields and strains: Hf0.5Zr0.5O2 with 12 X on cation sites, in a cell of 32 formula units, stress-free", "what_changes": "the element X", "about": "These values are gathered from the members' own records, and the series may have further members that aren't given here. A pair of members is compared in the methods that have both. The methods disagree on it if two put it in opposite orders, each by more than any stated margin, and it's otherwise too close to tell if one is within that margin. Signs are counted likewise. A percentage is null where the mean size is within the margin. Agreement between methods doesn't show that they're right.", "quantities": [{"quantity": "the tetragonal phase's mean static permittivity", "methods_and_checks": ["DFT, for one domain at 0 K, from structures that the learned potential PET-MAD proposed. Each functional has its own relaxations. Against measurements, the static permittivity of stress-free cells in r²SCAN+rVV10 had errors of −31 to +145% (8 values) in HfO2 and its alloys and −11 to +27% (6 values) in ZrO2 and its alloys."], "members": [{"member": "Ce", "note": "In r²SCAN+rVV10, r²SCAN, LDA and HSE06 the tetragonal cell has distorted with the cell's own period, and only 35 to 75% of the Hf and Zr that could have eight bonds keep them. That can halve its permittivity.", "r²SCAN+rVV10": 41.8, "r²SCAN": 35.3, "PBEsol": 45.1, "LDA": 34.4, "HSE06": 33.5}, {"member": "Ti", "note": "In every method the tetragonal cell has distorted with the cell's own period, and only 50 to 65% of the Hf and Zr that could have eight bonds keep them. That can halve its permittivity.", "r²SCAN+rVV10": 45.6, "r²SCAN": 46.5, "PBEsol": 45.1, "LDA": 44.7}, {"member": "Sn", "note": "In r²SCAN+rVV10 and r²SCAN the tetragonal cell has distorted with the cell's own period, and only 60 to 70% of the Hf and Zr that could have eight bonds keep them. That can halve its permittivity. The other methods are in a less distorted form. In r²SCAN+rVV10 the tetragonal cell would deform if it were wholly free, so its permittivity is only that of a held cell. The other methods weren't tested for that. The tetragonal phase's ions don't respond linearly to fields of ±1 MV/cm in r²SCAN+rVV10, so its linear values may hold only for much smaller ones.", "PBEsol": 55.1, "LDA": 41.6}, {"member": "Ge", "note": "No value in r²SCAN+rVV10. It relaxed to a structure nearer to the Pbcn phase."}]}, {"quantity": "the monoclinic phase's mean static permittivity", "methods_and_checks": ["DFT, for one domain at 0 K, from structures that the learned potential PET-MAD proposed. Each functional has its own relaxations. Against measurements, the static permittivity of stress-free cells in r²SCAN+rVV10 had errors of −31 to +145% (8 values) in HfO2 and its alloys and −11 to +27% (6 values) in ZrO2 and its alloys."], "members": [{"member": "Ce", "note": "No value in r²SCAN+rVV10. It relaxed to a structure nearer to the tetragonal phase."}, {"member": "Ti", "r²SCAN+rVV10": 24.8, "r²SCAN": 25.9, "PBEsol": 24.9, "LDA": 23.7, "HSE06": 23.5}, {"member": "Sn", "note": "In every method the monoclinic cell lies 26 to 31% of the way from the pure phase to another monoclinic variant or the tetragonal phase, so its permittivity can be far from an undistorted one's.", "PBEsol": 20.8, "LDA": 19.8}, {"member": "Ge", "note": "No value in r²SCAN+rVV10. It relaxed to a structure nearer to the Pbcn phase."}]}]}